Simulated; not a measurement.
{"formula": "CeIr3B2", "space_group": "P6/mmm", "property": "orbital make-up of the electronic states", "method": {"name": "r²SCAN, with Löwdin's projections of the states", "program": "our DFT code", "known_error": "In our tests on 61 crystals, our DFT code and VASP agreed within 0.05 eV on a centre and 1 point on a share nine times in ten, but another choice of orbitals often changes a share by 10 to 60% of itself, and typically moves a centre by 0.1 eV, or by 0.3 for an early metal's d and 0.7 for a metal's p."}, "notes": ["Our DFT code projects the states on free atoms' orbitals, made orthogonal by Löwdin's method, and our own script averages over energy, so counts and shares are approximate.", "A shell's centre is the mean energy of the middle 80% of its filled states, over all its element's atoms, and its marks are the means around their 10% and 90% points. Its count includes its share of the bonds, so a formally empty shell has one too.", "Energies are from the Fermi level, and states are counted down to −12 eV, or −17 for Ce 5d and B 2p. A shell may have gaps between its marks, so its centre is a mean and needn't be a level. Weight in a distant band can pull a mark far out, and the centre too.", "Densities of states are of both spins, and are converged to about 5%, except beside narrow peaks and in dips. Those at the Fermi level are averaged over about 0.1 eV, so beside a steep edge they take in its tail.", "The rest of the states lies in shells that aren't named, such as most elements' outer s, or in no orbital, as between the atoms. Most metals' empty p shells aren't projected on, so their neighbours' counts and shares take in part of that weight.", "The d shell of Ce is wide enough to take in part of the neighbours' states, so its weight in the filled states and at the Fermi level can be too high.", "These states are calculated without spin–orbit coupling, which would split Ce 4f and Ir 5d.", "The remaining notes are on the crystal's structure and ground state.", "r²SCAN leaves the 4f electron of trivalent Ce at the Fermi level, which can make an insulator a metal. A partly filled 4f shell has several states in r²SCAN, and a calculation can end in one that is up to 0.1 eV per atom above the lowest.", "r²SCAN can give a metal moments that are too large, or that the real one lacks, and can choose the wrong order."], "caution": "The crystal's structure or ground state is in some doubt; see the notes after the results.", "structure": {"cell": {"a": 5.559, "c": 3.047}, "sites": [["Ce", "1a", 0, 0, 0], ["Ir", "3g", 0.5, 0, 0.5], ["B", "2c", "1/3", "2/3", 0]], "relaxed_in": "r²SCAN", "starting_structure": "a measured one from the Crystallography Open Database"}, "values": {"filled_shells": {"Ce 5d": {"electrons_per_atom": 2.3, "centre_eV": -3.26, "lower_mark_eV": -7.5, "upper_mark_eV": -0.5}, "Ce 4f": {"electrons_per_atom": 1.1, "centre_eV": -0.89, "lower_mark_eV": -3.2, "upper_mark_eV": -0.2}, "Ir 5d": {"electrons_per_atom": 7.8, "centre_eV": -3.9, "lower_mark_eV": -7.1, "upper_mark_eV": -1.7}, "B 2p": {"electrons_per_atom": 2.5, "centre_eV": -5.17, "lower_mark_eV": -8.0, "upper_mark_eV": -1.7}}, "states_at_the_fermi_level_per_eV_per_atom": 0.36, "mean_states_per_eV_per_atom_in_ranges_from_the_fermi_level": {"−1.5 to 0 eV": 0.42, "−0.3 to 0 eV": 0.42, "0 to 0.3 eV": 0.36, "0 to 1.5 eV": 1.42}, "shares_at_the_fermi_level_percent": {"Ir 5d": 50, "Ce 4f": 25, "B 2p": 11, "Ce 5d": 5, "the rest": 9}, "states_at_the_fermi_level_per_eV_per_atom_of_its_element": {"Ce 5d": 0.11, "Ce 4f": 0.53, "Ir 5d": 0.36, "B 2p": 0.12}}, "ground_state": {"method": "r²SCAN", "program": "our DFT code", "energy_above_hull_meV_per_atom": 5, "magnetic_order": "ferromagnetic", "kind_of_order_is_decided_in_this_method": false}, "notes_on_the_results": {"notes": ["Within 1.5 eV of the Fermi level the density of states, per eV and atom and averaged over about 0.1 eV, is highest (2.65) at +1.15 eV. Within 1.5 eV of the Fermi level it is lowest (0.22) at −0.85 eV.", "The remaining notes are on the crystal's structure and ground state.", "The magnetic order is undecided, since the lowest states are too close to rank with confidence."]}, "run_times": {"this_property": ["Our DFT code, r²SCAN single point with density of states (6 atoms, 768 k-points, 4,312-point k-mesh for the density of states, spin-polarised): 20 s on 16 vCPUs (AMD EPYC)."]}}